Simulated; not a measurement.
{"formula": "Y2FeGa3", "space_group": "P6_3/mmc", "property": "electric field gradients and quadrupole couplings", "method": {"name": "r²SCAN", "program": "dft", "known_error": "In our tests on 74 crystals, none a known magnet or with a U, 83 quadrupole couplings lay typically 10% from the measured ones, but small ones can be far off, and in four salts with nearly degenerate d orbitals Fe's Mössbauer splittings were mostly 1.6 to 3 times too large."}, "notes": ["The gradients are for atoms at rest. Vzz is the tensor's principal value of largest size. A coupling is the size of eQVzz/h, for the isotope's tabulated quadrupole moment Q (Stone, IAEA, INDC(NDS)-0833, 2021).", "The gradients are those of the magnetic state, whose order, uneven filling of the orbitals or slight distortion can give a site a gradient or an asymmetry that the structure's symmetry forbids. Where it makes a site's atoms differ, the largest is given. An NQR line leaves out the hyperfine field of that order, which would split it.", "The remaining notes are on the crystal's structure and ground state.", "r²SCAN puts the magnetic metals Cr, Fe and Co too low in energy beside many of their compounds, so one that has been made can seem unstable, most of all where that element is among its competing phases.", "r²SCAN can give a metal moments that are too large, or that the real one lacks, and can choose the wrong order."], "caution": "Some of these results are doubtful; see the notes after them.", "values": {"sites": {"Y": {"Vzz_1e21_V_per_m2": 5.08, "asymmetry": 0.07}, "Fe": {"Vzz_1e21_V_per_m2": -2.86, "asymmetry": 0.02}, "Ga": {"Vzz_1e21_V_per_m2": -7.96, "asymmetry": 0.54, "Vzz_axis": "along c", "isotope": "69Ga", "quadrupole_coupling_size_MHz": 32.9, "highest_NQR_line_MHz": 17.2}}}, "structure": {"cell": {"a": 5.516, "c": 8.534}, "sites": [["Y", "4f", "1/3", "2/3", 0.0582], ["Fe", "2a", 0, 0, 0], ["Ga", "6h", 0.835, 0.67, 0.25]], "relaxed_in": "r²SCAN", "starting_structure": "a calculated one from the Alexandria database"}, "ground_state": {"method": "r²SCAN", "program": "dft", "energy_above_hull_meV_per_atom": 134, "magnetic_order": "antiferromagnetic"}, "notes_on_the_results": {"notes": ["By Löwdin's projections, Ga's p orbital along the axis of Vzz holds 1.00 electrons, and the two across it 0.74 each on average. These counts move charge from anions to cations, so they compare only between sites with like neighbours, and to about 0.03 electron. In our tests such counts followed large changes of a gradient, but not always those of about 10%.", "At Y and Fe, a coarser mesh of k-points may change the gradient by up to a quarter, or by 0.04 × 10²¹ V/m² where it is small.", "The remaining notes are on the crystal's structure and ground state.", "A non-collinear magnetic order, of which none was calculated, is likely to be lower."]}, "run_times": {"this_property": ["r²SCAN single point with electric field gradients, 2 runs (24 atoms, spin-polarised): 85 s (210 k-points) and 4.5 min (432 k-points) on 16 vCPUs.", "r²SCAN single point (24 atoms, 210 k-points, spin-polarised): 3.9 min on 16 vCPUs (Intel Xeon).", "Together these used 2.6 vCPU-hours."]}}